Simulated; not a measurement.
{"formula": "Ag2CO3", "space_group": "P2_1/m", "property": "point defect", "of": {"defect": "O vacancy", "site": ["O", "4f", 0.2915, 0.6348, 0.4066]}, "method": {"name": "HSE06 supercell at one k-point, with the atoms held where r²SCAN left them after a search in PBEsol, and corrected for its size", "program": "VASP 6.6.1, with our DFT code for the band gap and the permittivities, and pydefect 0.10.1 for the correction", "known_error": "Seven anion vacancies' levels were 0.5 eV from measured ones on average."}, "notes": ["VASP then ran HSE06 on one of the defect's structures and on the perfect cell, with the atoms held. Those are the states that were stable in r²SCAN or might become so, and the hybrid hasn't tested any other charge. The valence-band top is the perfect cell's highest level, moved by r²SCAN's step from its k-point to the true top, and the gap of 1.9 eV is HSE06's by our DFT code.", "Only the nearest neighbours are listed, so longer bonds may be left out.", "The remaining notes are on the crystal's structure and ground state.", "r²SCAN puts Cu's and Ag's filled d levels too high, so such a compound's gap is typically 0.8 to 1.5 eV too narrow, and can close."], "caution": "Some of these results are doubtful; see the notes after them.", "values": {"host_band_gap_eV": 1.88, "stable_charges": [0], "further_charges_may_be_stable": true, "transition_levels": []}, "structure": {"cell": {"a": 3.182, "b": 9.643, "c": 4.901, "beta": 93.57}, "sites": [["Ag", "4f", 0.2359, 0.0716, 0.2007], ["C", "2e", 0.7958, 0.25, 0.715], ["O", "2e", 0.9721, 0.25, 0.9607], ["O", "4f", 0.2915, 0.6348, 0.4066]], "relaxed_in": "r²SCAN", "starting_structure": "a measured one from the Crystallography Open Database"}, "ground_state": {"method": "r²SCAN", "program": "our DFT code", "energy_above_hull_meV_per_atom": 0, "magnetic_order": "none"}, "notes_on_the_results": {"notes": ["Charges from +2 to 0 were calculated, in a supercell of 72 atoms whose images lie 9.8 Å apart. There, at one mean-value k-point, away from Γ, VASP relaxed five defect structures with PBEsol, and then, with r²SCAN, the best at each charge that the defect held. A relaxation stops, often at its first step in the second functional, once it is predicted to gain under 4 meV more in the first or 8 meV in the second, and that gain is counted. One that runs out of steps may have up to 50 meV left. The size correction (after Kumagai and Oba) uses a static permittivity taken as 8.9 to 16.7 by axis. In our DFT code's perturbation theory with r²SCAN a polar vibration is too near zero in frequency to fix the permittivity, and that vibration is taken as real and very soft. Of two sites it is on the one that is lowest at a charge of +2, by 0.75 eV in PBEsol. Its other charges were started only there, and on another site its levels may differ.", "The defect is neutral at every Fermi level, with no level found in the gap. No positive state was found to be stable in the gap. No negative state was found to be stable in the gap.", "Counting from the valence-band top, the study from r²SCAN's energies, in the same gap, has no level in the gap.", "At a charge of 0, one Ag atom nearby moves 1.0 Å towards the site, and then has 1 C at 2.12 Å, 1 O at 2.32 Å and 4 Ag at 2.83 to 3.08 Å.", "No run was made at a negative charge, since the search stops where PBEsol shows no level of the defect's own for more electrons, so such a state isn't ruled out."]}, "run_times": {"this_property": ["Our DFT code, r²SCAN single point (12 atoms, 56 k-points): 8 s on 4 vCPUs (Intel Xeon 6975P-C).", "Our DFT code, HSE06 single point with band energies (12 atoms, 108 k-points, bands at 5 k-points): 65 s on 16 vCPUs (AMD EPYC).", "Our DFT code, r²SCAN single point with band energies (12 atoms, 135 k-points, bands at 4 k-points): 7 s on 4 vCPUs (Intel Xeon).", "Our DFT code, r²SCAN DFPT Γ-point phonons, permittivity and Born charges with their ground state (12 atoms, 96 k-points, further k-points of its own for the field's response): 5.8 min on 4 vCPUs (Intel Xeon Platinum 8375C).", "Our DFT code, r²SCAN DFPT Γ-point phonons with their ground state (12 atoms, 432 k-points): 5 s on one H100 GPU.", "pydefect, finite-size charge corrections, 4 runs: 2 to 3 s each on 4 vCPUs, summing to 10 s.", "Its runs, timed or not, include those on the perfect crystal, and the semilocal search for the defect's structures."]}}